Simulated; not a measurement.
{"formula": "YCu3Fe4O12", "space_group": "Im-3", "property": "surface energy and band edges", "of": {"face": "(2 1 1)", "terminations": ["O, with half a plane of O at 0.99 Å, half a plane of Cu2Fe2 at 1.07 Å, half a plane of O at 1.15 Å and O at 1.92 Å beneath it as cut", "O, with half a plane of O at 0.27 Å, half a plane of Cu2Fe2 at 0.41 Å, half a plane of O at 0.56 Å, O at 0.83 Å, O at 1.26 Å and YCuFe2O2 at 1.92 Å beneath it as cut"]}, "method": {"name": "r²SCAN+U (U = 2.5 eV on Fe) on a slab", "program": "dft"}, "notes": ["The cut isn't flat, but goes round some atoms.", "The cut breaks 12.0 Fe–O (1.99 Å), 9.0 Y–O (2.58 Å) and 3.0 Cu–O (1.86 Å) bonds per nm², for the two new faces together.", "The slab's two sides differ, so its energy and stress are their means, and any pair of numbers is in the order of the terminations.", "With a U, the d or f electrons at a face may have several states, and no other was sought.", "The slab is bare and stoichiometric. A learned potential (PET-OMat) chose its cut.", "The remaining notes are on the crystal's structure and ground state.", "The measured crystal that matches it was made under high pressure, and may be only metastable at normal pressure.", "r²SCAN binds monovalent Cu in oxides too weakly against divalent Cu and the metal, by about 0.1 eV for each Cu atom in our test against measurement. So it makes Cu₂O unstable against CuO and Cu, though the real one is stable.", "In our tests on oxides, the gap in r²SCAN with a U missed measured ones by 0.5 eV on average, and was about as often too wide as too narrow.", "r²SCAN+U can choose the wrong magnetic order, or give one to a crystal that really has none."], "caution": "Some of these results are doubtful; see the notes after them.", "values": {"mean_surface_energy_J_per_m2": null, "ionisation_energy_eV": null, "electron_affinity_eV": null}, "structure": {"cell": {"a": 7.366}, "sites": [["Y", "2a", 0, 0, 0], ["Cu", "6b", 0, 0.5, 0.5], ["Fe", "8c", 0.25, 0.25, 0.25], ["O", "24g", 0, 0.1648, 0.3085]], "relaxed_in": "r²SCAN+U (U = 2.5 eV on Fe)", "starting_structure": "a measured one from the Crystallography Open Database", "slab": {"atoms": 240, "thickness_A": 18.0, "surface_cell": {"a": 10.42, "b": 12.76, "gamma": 90.0}}}, "ground_state": {"method": "r²SCAN+U", "program": "dft", "energy_above_hull_meV_per_atom": 24, "magnetic_order": "antiferromagnetic"}, "notes_on_the_results": {"notes": ["As cut, the slab has an electric field inside, from a polar cut or from charge that passes between its sides, and it wasn't relaxed. Another termination of this face needn't have one. Such a field tilts a slab's levels, and makes its energy depend on its thickness. So its figures are unreliable, and none is given as a value."], "on_the_method": {"known_error": "None applies, since it gives no value."}}, "run_times": {"this_property": ["The learned potential PET-OMat, first guess at the structure, which DFT may not use (40 atoms): 11 s on 4 vCPUs (AMD EPYC).", "The learned potential PET-OMat, screening and relaxations of candidate slabs, 5 runs: from 9 s (at most 96 atoms) to 3.9 min (at most 196 atoms, 2 faces) on 16 vCPUs (AMD EPYC), summing to 13 min.", "r²SCAN+U single point, 17 runs (spin-polarised): from 40 s (40 atoms, 80 k-points) to 18 min (120 atoms, 64 k-points, cell with vacuum) on 16 vCPUs (AMD EPYC), summing to 98 min.", "r²SCAN+U single point, 3 runs (40 atoms, spin-polarised): from 52 s (36 k-points) to 77 s (32 k-points) on 4 vCPUs (AMD EPYC), summing to 3.1 min.", "r²SCAN+U single point, 2 runs (240 atoms, spin-polarised, cell with vacuum): 11 min (9 k-points) and 33 min (30 k-points) on 32 vCPUs (AMD EPYC).", "r²SCAN+U relaxation in a fixed cell, 6 runs (spin-polarised, cell with vacuum): from 2.3 min (80 atoms, 9 k-points, 6 steps) to 17 min (80 atoms, 20 k-points, 18 steps) on 16 vCPUs (AMD EPYC), summing to 52 min.", "r²SCAN+U relaxation in a fixed cell (240 atoms, 6 k-points, spin-polarised, cell with vacuum, 6 steps): 13 min on 32 vCPUs (AMD EPYC).", "r²SCAN+U single point with band energies, 2 runs (120 atoms, spin-polarised, cell with vacuum): 8.6 min (16 k-points, bands at 20 k-points) and 18 min (48 k-points, bands at 14 k-points) on 16 vCPUs (AMD EPYC).", "r²SCAN+U single point with band energies (40 atoms, 3×3×3 k-mesh, bands at 1 k-point, spin-polarised): 27 s on 4 vCPUs (AMD EPYC).", "r²SCAN+U single point with band energies (240 atoms, 9 k-points, bands at 14 k-points, spin-polarised, cell with vacuum): 20 min on 32 vCPUs (AMD EPYC).", "HSE06 single point with band energies (40 atoms, 3×3×3 k-mesh, bands at 2 k-points, spin-polarised): 62 s on 32 vCPUs (AMD EPYC).", "HSE06 single point (80 atoms, 6 k-points, spin-polarised, cell with vacuum): 16 min on 16 vCPUs (AMD EPYC).", "HSE06 single point (80 atoms, 9 k-points, spin-polarised, cell with vacuum): 11 min on 32 vCPUs (AMD EPYC).", "Together these used 103 vCPU-hours.", "These runs were for 5 cuts of its faces together."]}}